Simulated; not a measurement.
{"formula": "Sc3Ni8Sb", "space_group": "R3m", "property": "orbital make-up of the electronic states", "method": {"name": "r²SCAN, with Löwdin's projections of the states", "program": "our DFT code", "known_error": "In our tests on 61 crystals, our DFT code and VASP agreed within 0.05 eV on a centre and 1 point on a share nine times in ten, but another choice of orbitals often changes a share by 10 to 60% of itself, and typically moves a centre by 0.1 eV, or by 0.3 for an early metal's d and 0.7 for a metal's p."}, "notes": ["Our DFT code projects the states on free atoms' orbitals, made orthogonal by Löwdin's method, and our own script averages over energy, so counts and shares are approximate.", "A shell's centre is the mean energy of the middle 80% of its filled states, over all its element's atoms, and its marks are the means around their 10% and 90% points. Its count includes its share of the bonds, so a formally empty shell has one too.", "Energies are from the Fermi level, and states are counted down to −12 eV, or −17 for Sc 3d, Sb 5s and Sb 5p. A shell may have gaps between its marks, so its centre is a mean and needn't be a level. Weight in a distant band can pull a mark far out, and the centre too.", "Densities of states are of both spins, and are converged to about 5%, except beside narrow peaks and in dips. Those at the Fermi level are averaged over about 0.1 eV, so beside a steep edge they take in its tail.", "The rest of the states lies in shells that aren't named, such as most elements' outer s, or in no orbital, as between the atoms. Most metals' empty p shells aren't projected on, so their neighbours' counts and shares take in part of that weight.", "The d shell of Sc is wide enough to take in part of the neighbours' states, so its weight in the filled states and at the Fermi level can be too high.", "These states are calculated without spin–orbit coupling, which would split Sb 5p."], "caution": "The crystal's structure or ground state is in some doubt; see the notes after the results.", "values": {"filled_shells": {"Sc 3d": {"electrons_per_atom": 2.0, "centre_eV": -2.41, "lower_mark_eV": -4.9, "upper_mark_eV": -0.5}, "Ni 3d": {"electrons_per_atom": 8.9, "centre_eV": -2.01, "lower_mark_eV": -3.6, "upper_mark_eV": -0.7}, "Sb 5s": {"electrons_per_atom": 1.6, "centre_eV": -10.51, "lower_mark_eV": -11.5, "upper_mark_eV": -3.8}, "Sb 5p": {"electrons_per_atom": 3.7, "centre_eV": -4.64, "lower_mark_eV": -6.8, "upper_mark_eV": -1.0}}, "states_at_the_fermi_level_per_eV_per_atom": 0.76, "mean_states_per_eV_per_atom_in_ranges_from_the_fermi_level": {"−1.5 to 0 eV": 1.63, "−0.3 to 0 eV": 0.99, "0 to 0.3 eV": 0.62, "0 to 1.5 eV": 0.71}, "shares_at_the_fermi_level_percent": {"Ni 3d": 63, "Sc 3d": 14, "Sb 5p": 6, "the rest": 17}, "states_at_the_fermi_level_per_eV_per_atom_of_its_element": {"Sc 3d": 0.42, "Ni 3d": 0.72, "Sb 5s": 0.025, "Sb 5p": 0.55}}, "structure": {"cell": {"a": 4.844, "c": 23.766}, "sites": [["Sc", "3a", 0, 0, 0], ["Sc", "3a", 0, 0, 0.1261], ["Sc", "3a", 0, 0, 0.5036], ["Ni", "3a", 0, 0, 0.3134], ["Ni", "3a", 0, 0, 0.813], ["Ni", "9b", 0.1661, 0.8339, 0.3982], ["Ni", "9b", 0.1671, 0.8329, 0.8952], ["Sb", "3a", 0, 0, 0.6283]], "relaxed_in": "r²SCAN", "starting_structure": "a calculated one from the Alexandria database"}, "ground_state": {"method": "r²SCAN", "program": "our DFT code", "energy_above_hull_meV_per_atom": 94, "magnetic_order": "antiferromagnetic", "kind_of_order_is_decided_in_this_method": false}, "notes_on_the_results": {"notes": ["Within 1.5 eV of the Fermi level the density of states, per eV and atom and averaged over about 0.1 eV, is highest (2.83) at −1.15 eV. It stays above half of that from −1.43 to −0.68 eV. Within 1.5 eV of the Fermi level it is lowest (0.37) at +0.65 eV.", "The remaining notes are on the crystal's structure and ground state.", "The magnetic order is undecided, since the lowest states are too close to rank with confidence. Only some starts reach its moments, and DFT often gives such a metal moments that the real one lacks, so this one's may not be real."]}, "run_times": {"this_property": ["Our DFT code, r²SCAN single point with density of states (24 atoms, 9×9×9 k-mesh, 16×16×16 k-mesh for the density of states, spin-polarised): 21 min on 16 vCPUs (Intel Xeon)."]}}